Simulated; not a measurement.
{"series": "Capture at the (0/-1) level of Al_Ga in wurtzite GaN, alone and with a neighbouring defect", "what_changes": "the neighbour", "about": "These values are gathered from the members' own records, and the series may have further members that aren't given here. A pair of members is compared in the methods that have both. The methods disagree on it if two put it in opposite orders, each by more than any stated margin, and it's otherwise too close to tell if one is within that margin. Signs are counted likewise. A percentage is null where the mean size is within the margin. Agreement between methods doesn't show that they're right.", "quantities": [{"quantity": "the level above the valence band, in eV", "methods_and_checks": ["DFT, in supercells of 120 to 224 sites, with the screened hybrid HSE06, r²SCAN with 1/ε∞ of exact exchange (DD-r²SCAN), the middle-range hybrid HISS and plain r²SCAN. Each has its own band edges and its own curves, along the line between the two charges' minima. A small v is a vacancy. HSE06's levels passed their lab check, missing 55 measured ones, mostly in Si, Ge and GaN, by 0.13 eV on average (10% of the gap), while HISS's and r²SCAN's failed it. HSE06's differences within a host missed by 0.14 eV, nearly their own mean size, its only three in oxides were about 0.4 eV too shallow, and no gate oxide or silicon nitride was checked."], "members": [{"member": "Al_Ga–v_Ga", "note": "Its own record has further notes.", "DD-r²SCAN": 1.68, "HISS": 1.82, "r²SCAN": 0.95}, {"member": "Al_Ga–H_i", "note": "0 is never the stable charge. Its own record has further notes.", "DD-r²SCAN": 2.13, "r²SCAN": 1.38}, {"member": "Al_Ga–Li_Ga", "note": "Its own record has further notes.", "DD-r²SCAN": 0.88, "r²SCAN": 0.26}, {"member": "Al_Ga–Be_Ga", "note": "It's outside the gap in r²SCAN.", "DD-r²SCAN": 0.75, "HISS": 0.92, "r²SCAN": -0.05}, {"member": "Al_Ga–N_i", "note": "Its own record has further notes.", "DD-r²SCAN": 2.67, "HISS": 2.83, "r²SCAN": 1.85}, {"member": "Al_Ga–F_i", "note": "0 is never the stable charge. Its own record has further notes.", "HISS": 1.17, "r²SCAN": 0.15}, {"member": "Al_Ga–Mg_Ga", "DD-r²SCAN": 0.38, "HISS": 0.46}, {"member": "Al_Ga–Ca_Ga", "HISS": 0.85, "r²SCAN": 0.15}, {"member": "Al_Ga–Mn_Ga", "DD-r²SCAN": 1.75, "HISS": 1.68}, {"member": "Al_Ga–Fe_Ga", "note": "It's outside the gap in r²SCAN.", "DD-r²SCAN": 3.04, "HISS": 2.74, "r²SCAN": 2.46}, {"member": "Al_Ga–Zn_Ga", "DD-r²SCAN": 0.59, "HISS": 0.67, "r²SCAN": 0.16}, {"member": "Al_Ga–Cd_Ga", "HISS": 0.76, "r²SCAN": 0.23}]}, {"quantity": "the mean of the two charges' relaxation energies, in eV", "methods_and_checks": ["DFT, in supercells of 120 to 224 sites, with the screened hybrid HSE06, r²SCAN with 1/ε∞ of exact exchange (DD-r²SCAN), the middle-range hybrid HISS and plain r²SCAN. Each has its own band edges and its own curves, along the line between the two charges' minima. A small v is a vacancy. These missed their lab check: 20 in HSE06, mostly in GaN, were too large by 0.17 eV on average (53% of their mean), as an offset and not a factor, though changes within a host were good to 28%."], "members": [{"member": "Al_Ga–v_Ga", "note": "Its own record has further notes.", "HISS": 0.7, "r²SCAN": 0.37}, {"member": "Al_Ga–H_i", "note": "0 is never the stable charge. Its own record has further notes.", "DD-r²SCAN": 1.08, "HISS": 1.19, "r²SCAN": 0.9}, {"member": "Al_Ga–Li_Ga", "note": "Its own record has further notes. HSE06's, DD-r²SCAN's and r²SCAN's rest on an extended curve.", "DD-r²SCAN": 0.66}, {"member": "Al_Ga–Be_Ga", "note": "HSE06's, DD-r²SCAN's, HISS's and r²SCAN's rest on an extended curve.", "DD-r²SCAN": 1.16, "HISS": 1.27}, {"member": "Al_Ga–N_i", "note": "Its own record has further notes.", "DD-r²SCAN": 1.14, "HISS": 1.21, "r²SCAN": 1.02}, {"member": "Al_Ga–F_i", "note": "0 is never the stable charge. Its own record has further notes. HSE06's, DD-r²SCAN's, HISS's and r²SCAN's rest on an extended curve.", "HISS": 1.95}, {"member": "Al_Ga–Mg_Ga", "note": "HSE06's, DD-r²SCAN's and HISS's rest on an extended curve.", "HISS": 0.79}, {"member": "Al_Ga–Ca_Ga", "note": "HSE06's, DD-r²SCAN's and r²SCAN's rest on an extended curve.", "HISS": 0.72, "r²SCAN": 0.21}, {"member": "Al_Ga–Mn_Ga", "DD-r²SCAN": 0.69, "HISS": 0.76, "r²SCAN": 0.6}, {"member": "Al_Ga–Fe_Ga", "r²SCAN": 0.46}, {"member": "Al_Ga–Zn_Ga", "note": "HSE06's, DD-r²SCAN's and HISS's rest on an extended curve.", "DD-r²SCAN": 0.61, "HISS": 0.83, "r²SCAN": 0.17}, {"member": "Al_Ga–Cd_Ga", "note": "HSE06's and DD-r²SCAN's rest on an extended curve.", "DD-r²SCAN": 0.45, "HISS": 0.59}]}, {"quantity": "the classical barrier to capturing an electron, in eV, where the level is in the gap and the curves give one under 2.5", "methods_and_checks": ["DFT, in supercells of 120 to 224 sites, with the screened hybrid HSE06, r²SCAN with 1/ε∞ of exact exchange (DD-r²SCAN), the middle-range hybrid HISS and plain r²SCAN. Each has its own band edges and its own curves, along the line between the two charges' minima. A small v is a vacancy. These missed their lab check: half of 16 in HSE06 were 0.12 to 2.3 eV where the measured activation energy is under 0.09, so a high one doesn't show that the real capture is slow."], "members": [{"member": "Al_Ga–v_Ga", "note": "Its own record has further notes. HSE06's is not found, as the level stops moving. HISS's and r²SCAN's rest on an extended curve. In HSE06 the carrier moves to other atoms on the way to the conduction band, and the curves follow it."}, {"member": "Al_Ga–H_i", "note": "0 is never the stable charge. Its own record has further notes.", "DD-r²SCAN": 0.03, "HISS": 0.05, "r²SCAN": 0.0}, {"member": "Al_Ga–Li_Ga", "note": "Its own record has further notes. HSE06's is 1.3 to 2.3, by where the extension begins. DD-r²SCAN's and HISS's rest on an extended curve. In HSE06 the range of the electron's barrier includes an extension from a point at which two orbitals seem to mix, which tends to be too high."}, {"member": "Al_Ga–Be_Ga"}, {"member": "Al_Ga–N_i", "note": "Its own record has further notes.", "DD-r²SCAN": 0.0, "HISS": 0.01, "r²SCAN": 0.09}, {"member": "Al_Ga–F_i", "note": "0 is never the stable charge. Its own record has further notes.", "r²SCAN": 0.01}, {"member": "Al_Ga–Mg_Ga"}, {"member": "Al_Ga–Ca_Ga"}, {"member": "Al_Ga–Mn_Ga", "r²SCAN": 0.04}, {"member": "Al_Ga–Fe_Ga", "DD-r²SCAN": 0.0}, {"member": "Al_Ga–Zn_Ga"}, {"member": "Al_Ga–Cd_Ga", "note": "r²SCAN's rests on an extended curve."}]}, {"quantity": "the classical barrier to capturing a hole, in eV, where the level is in the gap and the curves give one under 2.5", "methods_and_checks": ["DFT, in supercells of 120 to 224 sites, with the screened hybrid HSE06, r²SCAN with 1/ε∞ of exact exchange (DD-r²SCAN), the middle-range hybrid HISS and plain r²SCAN. Each has its own band edges and its own curves, along the line between the two charges' minima. A small v is a vacancy. These missed their lab check: half of 16 in HSE06 were 0.12 to 2.3 eV where the measured activation energy is under 0.09, so a high one doesn't show that the real capture is slow."], "members": [{"member": "Al_Ga–v_Ga", "note": "Its own record has further notes. HISS's rests on an extended curve."}, {"member": "Al_Ga–H_i", "note": "0 is never the stable charge. Its own record has further notes. HSE06's and DD-r²SCAN's rest on an extended curve."}, {"member": "Al_Ga–Li_Ga", "note": "Its own record has further notes. HSE06's, DD-r²SCAN's, HISS's and r²SCAN's rest on an extended curve.", "DD-r²SCAN": 0.05, "HISS": 0.03, "r²SCAN": 0.0}, {"member": "Al_Ga–Be_Ga", "note": "HSE06's, DD-r²SCAN's and HISS's rest on an extended curve.", "DD-r²SCAN": 0.04, "HISS": 0.04}, {"member": "Al_Ga–N_i", "note": "Its own record has further notes. HSE06's, DD-r²SCAN's, HISS's and r²SCAN's rest on an extended curve."}, {"member": "Al_Ga–F_i", "note": "0 is never the stable charge. Its own record has further notes. HSE06's, DD-r²SCAN's, HISS's and r²SCAN's rest on an extended curve."}, {"member": "Al_Ga–Mg_Ga", "note": "HSE06's, DD-r²SCAN's and HISS's rest on an extended curve.", "DD-r²SCAN": 0.02, "HISS": 0.02}, {"member": "Al_Ga–Ca_Ga", "note": "HSE06's, DD-r²SCAN's, HISS's and r²SCAN's rest on an extended curve.", "DD-r²SCAN": 0.02, "HISS": 0.01, "r²SCAN": 0.0}, {"member": "Al_Ga–Mn_Ga", "note": "HSE06's, DD-r²SCAN's, HISS's and r²SCAN's rest on an extended curve."}, {"member": "Al_Ga–Fe_Ga"}, {"member": "Al_Ga–Zn_Ga", "note": "HSE06's, DD-r²SCAN's and HISS's rest on an extended curve.", "DD-r²SCAN": 0.01, "HISS": 0.0, "r²SCAN": 0.0}, {"member": "Al_Ga–Cd_Ga", "note": "HSE06's, DD-r²SCAN's, HISS's and r²SCAN's rest on an extended curve.", "DD-r²SCAN": 0.09, "HISS": 0.04, "r²SCAN": 0.0}]}]}